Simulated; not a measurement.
{"film": "amorphous Ga–Zn oxide (Ga:Zn = 1:5)", "defect": "an oxygen vacancy", "method": "Plane-wave PAW DFT in VASP 6.6.1, with the potentials In_d, Ga_d_GW, Zn, O and H, at 450 eV, in a periodic amorphous cell of about 72 metal atoms, made self-consistent at the one k-point (¼, ¼, ¼). Each run begins with a rough one in PBEsol, which in a charged cell gives a BRMIX warning, as it starts from neutral atoms. Every run is a single point at a structure that r²SCAN relaxed in our DFT code, in a cell that a learned potential had quenched. A defect's structure is a minimum from a search about one site. It needn't be the lowest there, nor its charge the stable one. The cell has one defect for about 100 O, and a uniform background cancels any charge. Its O are matched to the perfect film's by the least movement, which also names any vacant site, and a distance from the defect is from the nearest of that site and its H. r²SCAN and LAK are meta-GGAs, and HSE06 is a screened hybrid. A hyperfine coupling, as ESR or ENDOR sees it, is between the cell's one unpaired electron and a nucleus, with the atoms at rest, scalar relativity and no spin–orbit coupling. It has an isotropic (Fermi contact) part and a dipolar one, and its principal values include both. The core's polarisation is included for O, and left out for the metals. The nuclear g-factors are 5.586 for ¹H, −0.758 for ¹⁷O, 1.231 for ¹¹⁵In, 1.344 for ⁶⁹Ga and 0.350 for ⁶⁷Zn, from PySCF's table. An atom's spin is that within its own sphere, so the atoms' spins add up to less than one, and H's small sphere holds only about 37% of a neutral H atom's. The spread is the share of the atoms over which the spin lies, by the participation ratio of their spins' sizes. The pattern's standard deviation is that in field of all the ESR lines together, resolved splittings included, from the couplings of all the cell's In, Ga and H, taken as those isotopes, over all directions, at a g of 2 and in a much greater field. It isn't one line's width, and where one nucleus gives most of it, ESR may see separate lines. In, Ga and Zn count as bonded to O within 2.65, 2.35 and 2.5 Å, and to H within 2.45, 2.2 and 2.25, and H to O within 1.3.", "film's_making": "The film is modelled by 7 cubic, periodic and stoichiometric cells of 150 atoms, with no surface and no hydrogen of their own. A learned potential cooled each from a melt, at 30 K/ps from 1,900 to 700 K, at no pressure. Most compositions were cooled more slowly, but those like this one then tend to crystallise. 1 more of this film's cells was dropped for beginning to crystallise. r²SCAN relaxed the cells to zero pressure, though a cube keeps a shear stress of about 1 GPa, and aged them: it put a vacancy (neutral, and +2) or a proton at each O, or a hydride beside each metal atom, relaxed, undid that and relaxed again, and kept any form that was over 0.04 eV lower with no O–O or metal–metal bond. A wider search can still find lower ones. A sputtered or ALD film isn't made so, and its structure may differ.", "known_errors": "Such a form is almost never the stable one, and many sites have none. Of about 2,100, 99% lay over the mean of the two neighbouring charges in HSE06, and a neutral H atom by 1.7 to 3.2 eV. In eight small radicals in r²SCAN, each element's largest principal values were on average within 3% of those of PySCF with all electrons. In another, whose spin lies in a p orbital of O, r²SCAN's isotropic part there was 50% too large, and HSE06's 4%. At a Zn with spin in its d shell, the core's term that is left out can exceed the isotropic coupling. In six defects' cells in r²SCAN, four k-points moved the largest isotropic coupling by at most 3%, though in three the gap closed, so a larger cell, which wasn't tried, might not hold the electron so. LAK's and HSE06's values are at r²SCAN's structure, and would differ at their own. No second code has repeated a film.", "lab_check": "Against the largest principal values at ten nuclei, of interstitial Zn in ZnSe, H in CaF₂, muonium in MgO and the radicals ZnH, GaO and InO, HSE06's median miss was 5%, with eight within 30%, which passes our bars of 15% and three quarters. r²SCAN's was 5%, and LAK's 6%. But the only Ga and In among them, in GaO and InO, were 46 and 68% too small in HSE06, 30 and 44% in r²SCAN, and 10 and 12% in LAK. We found no measured coupling of a vacancy, or in a film.", "series": "Hyperfine couplings: oxygen vacancies in amorphous Ga–Zn oxide (Ga:Zn = 1:5)", "cell": {"name": "cell 3, site 119", "atoms_with_no_defect": "Ga12 Zn60 O78", "side_Å": 12.41, "film's_density_g/cm³": 5.27}, "charge": "+1", "metals_about_the_vacant_site_in_the_perfect_film": "GaZn2", "atoms_within_4_Å_of_the_defect_or_described_below,_by_their_numbers_in_this_cell,_xyz_in_Å": "the vacant site: 0.00 0.00 0.00; Ga 6: -1.57 0.29 0.66; Zn 17: 0.34 -1.17 -1.44; Zn 65: 1.05 2.07 0.20; O 135: -1.24 0.08 2.48; O 133: -2.05 2.06 0.42; O 122: 0.39 2.60 -1.41; O 94: 1.54 1.79 1.88; O 134: -1.35 -1.57 -2.24; O 93: 1.63 -0.18 -2.60; O 81: -3.11 -0.79 0.27; Zn 51: 0.74 0.58 3.12; O 146: 1.69 -2.56 -1.12; Zn 40: -1.53 3.02 -1.21; Zn 53: 2.12 1.71 -2.40; O 78: 3.38 1.47 -0.27; Zn 23: -1.52 -1.80 3.02; Zn 57: -3.20 -1.36 -1.71; Zn 68: -3.69 2.72 1.40", "about_this_form": ["This form is a minimum in r²SCAN, but not in HSE06. Relaxing it in HSE06 in our DFT code led to another structure, with a move of 0.5 Å. All values here, HSE06's included, are at r²SCAN's structure."], "electrons": "one more than O²⁻, OH⁻, H⁻ and H₂ need", "energy_over_the_mean_of_the_two_neighbouring_charges'_forms_in_HSE06_in_dft,_which_is_positive_if_this_form_is_never_the_stable_one_eV": 0.6, "spin's_spread": {"r²SCAN": 0.046, "LAK": 0.048, "HSE06": 0.039}, "atom_with_the_most_spin_in_its_sphere": {"r²SCAN": "Ga 6", "LAK": "Ga 6", "HSE06": "Ga 6"}, "nuclei,_which_are_any_H_and_the_atoms_with_the_most_spin_or_contact_density": [{"nucleus": "⁶⁹Ga of atom 6", "neighbours": "O at 1.85, 1.86 and 1.92 Å; nearest metal Ga at 3.12 Å", "from_the_defect_Å": 1.73, "in_the_perfect_film": "O at 1.80, 1.85, 1.87 and 1.92 Å; nearest metal Zn at 3.04 Å", "moved_from_there_Å": 0.13, "spin_in_s,_p_and_d": {"r²SCAN": "0.090 0.104 0.006", "LAK": "0.091 0.100 0.004", "HSE06": "0.095 0.108 0.008"}, "isotropic_coupling_MHz": {"r²SCAN": 1730, "LAK": 1770, "HSE06": 1802}, "principal_values_MHz": {"r²SCAN": [1662, 1663, 1866], "LAK": [1699, 1700, 1912], "HSE06": [1730, 1731, 1945]}}, {"nucleus": "¹⁷O of atom 135", "neighbours_(and_how_many_O_each_metal_has)": "Ga at 1.86 Å (3 O), Zn at 1.98 Å (4 O), Zn at 2.14 Å (4 O), Zn at 2.22 Å (4 O)", "from_the_defect_Å": 2.78, "in_the_perfect_film": "Ga at 1.87 Å (4 O), Zn at 1.97 Å (4 O), Zn at 2.11 Å (4 O), Zn at 2.20 Å (4 O)", "moved_from_there_Å": 0.18, "spin_in_s,_p_and_d": {"r²SCAN": "0.004 0.058 0.000", "LAK": "0.004 0.062 0.000", "HSE06": "0.004 0.057 0.000"}, "isotropic_coupling_MHz": {"r²SCAN": -34.5, "LAK": -36.8, "HSE06": -34.8}, "principal_values_MHz": {"r²SCAN": [-22.7, -22.8, -58.1], "LAK": [-25.1, -25.3, -60.1], "HSE06": [-22.9, -23.2, -58.2]}}, {"nucleus": "¹⁷O of atom 133", "neighbours_(and_how_many_O_each_metal_has)": "Ga at 1.85 Å (3 O), Zn at 1.96 Å (4 O), Zn at 2.02 Å (4 O)", "from_the_defect_Å": 2.94, "in_the_perfect_film": "Ga at 1.85 Å (4 O), Zn at 1.95 Å (4 O), Zn at 1.98 Å (4 O)", "moved_from_there_Å": 0.1, "spin_in_s,_p_and_d": {"r²SCAN": "0.004 0.049 0.000", "LAK": "0.004 0.052 0.000", "HSE06": "0.005 0.049 0.000"}, "isotropic_coupling_MHz": {"r²SCAN": -35.8, "LAK": -37.2, "HSE06": -36.8}, "principal_values_MHz": {"r²SCAN": [-25.7, -25.9, -55.9], "LAK": [-27.3, -27.8, -56.6], "HSE06": [-26.3, -26.9, -57.3]}}, {"nucleus": "⁶⁷Zn of atom 17", "neighbours": "O at 1.91, 1.96 and 1.99 Å; nearest metal Zn at 2.83 Å", "from_the_defect_Å": 1.89, "in_the_perfect_film": "O at 1.89, 1.98, 2.00 and 2.05 Å; nearest metal Zn at 2.83 Å", "moved_from_there_Å": 0.07, "spin_in_s,_p_and_d": {"r²SCAN": "0.013 0.024 0.012", "LAK": "0.011 0.023 0.014", "HSE06": "0.015 0.024 0.010"}, "isotropic_coupling_MHz": {"r²SCAN": 58.4, "LAK": 45.0, "HSE06": 60.9}, "principal_values_MHz": {"r²SCAN": [51.5, 54.5, 69.3], "LAK": [37.5, 40.7, 56.9], "HSE06": [54.3, 56.8, 71.8]}}, {"nucleus": "⁶⁷Zn of atom 65", "neighbours": "O at 1.78, 1.81 and 2.46 Å; nearest metal Zn at 2.83 Å", "from_the_defect_Å": 2.32, "in_the_perfect_film": "O at 1.87, 1.92, 1.98 and 2.34 Å; nearest metal Zn at 2.75 Å", "moved_from_there_Å": 0.41, "spin_in_s,_p_and_d": {"r²SCAN": "-0.004 0.001 0.012", "LAK": "-0.005 0.001 0.013", "HSE06": "-0.003 0.002 0.010"}, "isotropic_coupling_MHz": {"r²SCAN": -17.6, "LAK": -21.5, "HSE06": -15.9}, "principal_values_MHz": {"r²SCAN": [-15.7, -16.5, -20.5], "LAK": [-19.5, -20.3, -24.6], "HSE06": [-14.0, -15.2, -18.6]}}, {"nucleus": "⁶⁷Zn of atom 68", "neighbours": "O at 1.95, 2.00, 2.01 and 2.02 Å; nearest metal Ga at 2.84 Å", "from_the_defect_Å": 4.79, "in_the_perfect_film": "O at 1.96, 1.98, 2.00 and 2.01 Å; nearest metal Ga at 2.85 Å", "moved_from_there_Å": 0.06, "spin_in_s,_p_and_d": {"r²SCAN": "0.002 0.002 0.002", "LAK": "0.002 0.002 0.002", "HSE06": "0.002 0.002 0.002"}, "isotropic_coupling_MHz": {"r²SCAN": 10.0, "LAK": 9.2, "HSE06": 9.5}, "principal_values_MHz": {"r²SCAN": [9.1, 9.4, 11.6], "LAK": [8.3, 8.5, 10.7], "HSE06": [8.8, 8.9, 10.9]}}], "ESR_pattern's_standard_deviation_mT": {"whole": {"r²SCAN": 69.2, "LAK": 70.8, "HSE06": 72.1}, "without_the_nucleus_that_adds_most": {"r²SCAN": 0.6, "LAK": 0.6, "HSE06": 0.6}}, "run_times": ["r²SCAN single point with spin, and hyperfine couplings, in VASP (149 atoms): 1,010 s on 16 vCPUs (AMD EPYC).", "LAK single point with spin, and hyperfine couplings, in VASP (149 atoms): 1,271 s on 16 vCPUs (Intel Xeon).", "HSE06 single point with spin, and hyperfine couplings, in VASP (149 atoms): 3,066 s on 32 vCPUs (AMD EPYC)."]}